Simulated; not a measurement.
{"formula": "KFe2Al3Si2O10(OH)2", "space_group": "P1", "property": "band gap", "method": {"name": "HSE06, without phonons or spin–orbit coupling", "program": "dft", "known_error": "In our tests on 44 magnetic insulators of 3d metals, HSE06 missed the measured gap, mostly an edge of absorption, by 0.7 eV on average, and was usually too wide."}, "notes": ["Whether the gap is direct is judged in the zone of the magnetic cell, which is twice as large as the crystal's primitive cell and folds its bands.", "Excitations within a partly filled d shell can absorb light far below this gap.", "The remaining notes are on the crystal's structure and ground state.", "r²SCAN+U can choose the wrong magnetic order, or give one to a crystal that really has none."], "values": {"band_gap_eV": 3.8, "gap_type": "direct", "least_direct_gap_eV": 3.8, "sizes_of_the_largest_moments_within_atomic_spheres_μB": {"Fe": 3.48}}, "structure": {"cell": {"a": 5.332, "b": 5.353, "c": 10.301, "alpha": 95.74, "beta": 94.93, "gamma": 119.83}, "sites": [["K", "1a", 0.0051, -0.0028, 0.0002], ["Fe", "1a", 0.158, 0.832, 0.5018], ["Fe", "1a", 0.4923, 0.5047, 0.4992], ["Al", "1a", 0.2558, 0.5903, 0.7724], ["Al", "1a", 0.7361, 0.4061, 0.228], ["Al", "1a", 0.823, 0.1773, 0.4996], ["H", "1a", 0.0543, 0.0889, 0.3055], ["H", "1a", 0.8942, 0.9546, 0.6938], ["Si", "1a", 0.4108, 0.7529, 0.2268], ["Si", "1a", 0.5986, 0.2601, 0.7741], ["O", "1a", 0.0698, 0.6479, 0.1819], ["O", "1a", 0.0883, 0.1243, 0.4005], ["O", "1a", 0.169, 0.5092, 0.5975], ["O", "1a", 0.3746, 0.9582, 0.822], ["O", "1a", 0.4715, 0.4931, 0.1787], ["O", "1a", 0.4902, 0.838, 0.3911], ["O", "1a", 0.528, 0.5131, 0.8213], ["O", "1a", 0.5607, 0.2033, 0.6097], ["O", "1a", 0.6199, 0.0426, 0.1659], ["O", "1a", 0.7798, 0.4348, 0.4023], ["O", "1a", 0.858, 0.9103, 0.5989], ["O", "1a", 0.9341, 0.3626, 0.8322]], "relaxed_in": "r²SCAN+U (U = 2.5 eV on Fe)", "starting_structure": "a calculated one from the Materials Project"}, "ground_state": {"method": "r²SCAN+U", "program": "dft", "energy_above_hull_meV_per_atom": 0, "band_gap_eV": 3.27, "magnetic_order": "antiferromagnetic"}, "run_times": {"this_property": ["HSE06 single point with band energies (44 atoms, 12 k-points, bands at 6 k-points, spin-polarised): 2.0 min on 16 vCPUs (AMD EPYC)."]}}